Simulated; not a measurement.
{"film": "amorphous In–Ga–Zn oxide (In:Ga:Zn = 2:1:1)", "defect": "one added H", "series": "Added H atoms in amorphous In–Ga–Zn oxide (In:Ga:Zn = 2:1:1), from site to site", "method": "Plane-wave PAW DFT in our DFT code, at the one k-point (¼, ¼, ¼) and at the film's own fixed lattice. r²SCAN found the structures, with the middle of a smooth cutoff at 330 eV in the searches and then at 540 eV. HSE06, DD-PBE0 and HISS are single points at those structures, at 510 eV. DD-PBE0 has 1/ε∞ = 0.267 of exact exchange, by the film's calculated ε∞, and HISS is a double range-separated hybrid. An even number of electrons was relaxed without spin, and then tested for a lower magnetic state in r²SCAN, but in the hybrids only at saddles with a narrow gap. \"HSE06, relaxed\" is no single point, but has each structure converged again in HSE06. At each charge DFT relaxed starting structures about the site, and for a full shell that stayed there a learned potential proposed more. The lowest form at the site was taken, which needn't be the lowest in the cell. Where hops were searched, it then settled, step by step, into any lower minimum that it reaches with its electrons kept, either over less than 0.2 eV or, if that minimum is no hop away, by a way no higher than its lowest hop. Values are for the settled form unless they say otherwise. H was searched throughout one sphere, of radius 3.5 Å about an O, so its forms lie at different places. At +1 it's a hydroxyl. At −1 it was searched as H⁻ on metal, and separately as a hydroxyl beside two electrons that metals trap within 4.2 Å of the H, and a level takes the lower of those in each method unless it says otherwise. That second search mostly began by drawing two metals together as the O between them made way. It had no learned potential, hops or settling, so how fast its form arises is unknown, and charge 0 wasn't started from it. A hop moves an O or H by over 1.5 Å to another site, or changes what an H is bonded to. It keeps any trapped electrons at every minimum and saddle on its way, and in r²SCAN has a barrier back of at least 0.15 eV. Its barrier is r²SCAN's highest saddle over the start, with no zero-point energy or correction for images. Where it has several, those within 0.1 eV of that one were tested too, and some lower ones, as where its prefactor is large. Its rate adds the waiting time over any of them that lengthens the wait by a quarter or more in some method. An untested one may still be the slowest. A rate is along that one way, and counts no time in any minimum but the start. A hop's end may fall further. A single hop may be undone, so these aren't the activation energies of diffusion. Climbing-image nudged elastic bands (NEBs) ran towards the likeliest neighbouring minima. A saddle was sought at each hump, and any that converged was relaxed down both sides, until saddles, or NEBs with no hump, joined the two ends, or a few rounds had run. The lowest hops found are given, with each sort of end in turn. Rates are from harmonic transition-state theory with quantum modes and no thermal expansion, times Skodje and Truhlar's tunnelling factor for a parabolic barrier. A prefactor is one saddle's rate divided by exp(−barrier/kT), so it includes the zero-point energy, which the barrier leaves out. Every method's rate has r²SCAN's prefactor, in which any other mode within 15 cm⁻¹ of zero counts as 15. The modes are the whole cell's, at the lower cutoff. Structures and charges are r²SCAN's. In, Ga and Zn count as bonded to O within 2.65, 2.35 and 2.5 Å, and to H within 2.45, 2.2 and 2.25. A bond to O is broken or made if it passes that by 0.15 Å on both sides. Coordinates are in Å from the O, the vacant site, the H or the middle of two H.", "film's_making": "The film is modelled by 8 cubic, periodic and stoichiometric cells of 171 atoms, with no surface and no hydrogen of their own. A learned potential cooled each from a melt, at 10 K/ps from 1,900 to 700 K, at no pressure. r²SCAN relaxed the cells to zero pressure, though a cube keeps a shear stress of about 1 GPa, and aged them: it put a vacancy (neutral, and +2) or a proton at each O, or a hydride beside each metal atom, relaxed, undid that and relaxed again, and kept any form that was over 0.04 eV lower with no O–O or metal–metal bond. A wider search can still find lower ones. A sputtered or ALD film isn't made so, and its structure may differ.", "known_errors": "At 34 sites r²SCAN's search was repeated with twice the effort and another seed. Of their 50 lowest barriers, 37 stayed within 0.05 eV. The rest moved by a median of 24%, and three several-fold, mostly as the defect began in another form. At the full cutoff and with opposite finite differences, 12 hops' r²SCAN prefactors moved by 0.08 of a decade (root mean square; 20%), but the harmonic approximation itself wasn't tested. Converged again in cells eight times as large, in r²SCAN at the lower cutoff, 61 barriers moved by 0.10 eV (root mean square; 12% of their mean), and most where the defect rearranges the film widely. Nine more had saddles whose filled level lay over r²SCAN's conduction edge or within 0.3 eV of it, and at least four of those ionised. Even with their electrons kept at the defect, the nine fell by 25% on average (17% in HSE06 at those structures), and two by over 75%. At the same structures, 31 r²SCAN barriers differed in VASP by 0.05 eV (root mean square; 6%). Against the RPA at the same structures, 36 barriers of defects with H were on average 12% lower in r²SCAN, and 7 to 8% in HSE06 and DD-PBE0, while HISS's scattered by 12%. For 24 of bare vacancies, the root mean square difference was 5% in HSE06 and DD-PBE0, 10% in r²SCAN and 14% in HISS. ", "lab_check": "We found no measurement of single hops in a film, or of H⁻'s, so only H⁺'s long-range diffusion was tested. For H⁺ in crystalline In₂O₃, HSE06's diffusivity at 450 °C was 6 times the measured one, within our bar of 30 times, but its activation energy was 44% (0.21 eV) too high, which misses our bar of 25%. In amorphous InGaZnO₄, HSE06's diffusivity (a geometric mean of eight cells) was off from four measured ones by a factor of 12 (from the logarithms' root mean square), within the bar of 30, being about 12 times too low at 100 °C and 19 times too high at 400. Its activation energy was 54% (0.44 eV) over the slope through those four, which misses the bar of 25%, and the other methods' were 46 to 68% over. The search was widened after the first comparison, in which HSE06 had a factor of 14 and 61%. The four are from one study, by way of a later paper's figure, of films rich in H whose ratio we took to be 1:1:1, and don't lie on one line: deuterium's slope up to 200 °C is 0.89 eV, and H's from 300 °C is 1.29. In crystalline ZnO, where we set no bar as measured slopes disagree, HSE06's diffusivity at 300 °C was about 85 times two measured ones, which traps may lower. Models of films' anneals and transistors' drift that were built on like calculations have missed their tests against measurements.", "cell": {"atoms": "In36 Ga18 Zn18 O99", "side_Å": 13.0, "film's_density_g/cm³": 6.1}, "site": "cell 3, site 115, an O that was chosen at random, apart from its cell's others", "charges": [{"charge": "+1", "start": {"hydrogen_is": "a hydroxyl", "hydrogen": [{"nearest_O_Å": 1.022, "next_O_Å": 1.53, "between_those_O_Å": 2.55, "nearest_O's_metals": "Zn at 2.04 Å (4 O), In at 2.14 Å (6 O), Ga at 2.18 Å (5 O)", "Bader_charge_e": 0.62}]}, "search": "33 relaxations at neighbouring places, 75 NEBs and 85 saddles", "hops": [{"hop": "the proton moves to another O", "saddles_on_the_way": 4, "at_the_highest": "H turns on its O", "H_moves_Å": [3.48], "film's_change": {"furthest_move": "O by 0.87 Å", "move_over_0.5_Å": "2 O and 1 Zn", "bonds_broken": "1 Ga–O and 1 Zn–O", "bonds_made": "1 Ga–O and 1 Zn–O"}, "saddle": {"its_unstable_mode_moves_most": "H", "hydrogen": [{"nearest_O_Å": 0.958, "next_O_Å": 2.09, "between_those_O_Å": 2.8, "nearest_O's_metals": "Zn at 1.93 Å (4 O), In at 2.05 Å (6 O)", "Bader_charge_e": 0.55}], "atoms_within_3.5_Å_of_the_moving_H_xyz": "H 0.00 0.00 0.00; O 0.84 0.44 0.15; O -1.77 0.76 -0.82; Ga -1.23 -0.90 -1.46; O -0.65 -2.14 -0.23; Zn 0.70 0.92 2.01; Zn -1.21 -1.75 1.59; In 2.62 -0.55 -0.08; O -0.15 -0.33 -2.85; O -0.15 -0.70 2.81; O 0.43 2.72 -1.37; In -2.50 1.80 0.81; O -1.03 2.05 2.25; In 1.30 1.39 -2.70", "imaginary_wavenumber_cm⁻¹": 552}, "end": {"hydrogen_is": "a hydroxyl", "hydrogen": [{"nearest_O_Å": 0.988, "next_O_Å": 1.83, "between_those_O_Å": 2.81, "nearest_O's_metals": "Zn at 2.11 Å (4 O), Ga at 2.13 Å (5 O), In at 2.24 Å (6 O)", "Bader_charge_e": 0.61}]}, "end_over_the_start_eV": {"r²SCAN": 0.05, "HSE06": 0.1, "DD-PBE0": 0.12, "HISS": 0.21, "HSE06, relaxed": 0.11}, "barrier_eV": {"r²SCAN": 1.01, "HSE06": 0.97, "DD-PBE0": 0.97, "HISS": 0.91, "HSE06, relaxed": 0.98}, "barrier's_range_across_methods": {"eV": 0.1, "percent_of_their_mean": 10}, "zero-point_change_eV": -0.01, "rates": {"100 °C": {"prefactor_THz": 42.0, "log10_of_the_rate_per_second": {"r²SCAN": 0.0, "HSE06": 0.5, "DD-PBE0": 0.6, "HISS": 1.4, "HSE06, relaxed": 0.4}, "range_in_decades": 1.3, "H's_rate_over_D's": 1.3}, "250 °C": {"prefactor_THz": 48.0, "log10_of_the_rate_per_second": {"r²SCAN": 4.0, "HSE06": 4.3, "DD-PBE0": 4.4, "HISS": 4.9, "HSE06, relaxed": 4.2}, "range_in_decades": 1.0, "H's_rate_over_D's": 1.2}, "400 °C": {"prefactor_THz": 55.0, "log10_of_the_rate_per_second": {"r²SCAN": 6.2, "HSE06": 6.4, "DD-PBE0": 6.5, "HISS": 6.9, "HSE06, relaxed": 6.4}, "range_in_decades": 0.7, "H's_rate_over_D's": 1.2}}}, {"hop": "the proton moves to another O", "saddles_on_the_way": 4, "H_moves_Å": [2.77], "film's_change": {"furthest_move": "Zn by 0.75 Å", "move_over_0.5_Å": "2 Zn and 1 O", "bonds_broken": "1 Zn–O"}, "saddle": {"its_unstable_mode_moves_most": "H", "hydrogen": [{"nearest_O_Å": 1.222, "next_O_Å": 1.23, "between_those_O_Å": 2.42, "nearest_O's_metals": "Ga at 1.87 Å (4 O), Zn at 1.92 Å (3 O), Zn at 2.47 Å (4 O)", "Bader_charge_e": 0.6}], "atoms_within_3.5_Å_of_the_moving_H_xyz": "H 0.00 0.00 0.00; O -0.40 -0.25 1.13; O 0.26 0.60 -1.04; Zn 0.28 1.97 0.29; Zn -1.64 -1.44 0.27; O -0.95 -1.66 -1.51; Ga 1.04 -1.00 2.05; O 2.35 -0.25 0.95; In 2.30 0.17 -1.32; Ga -1.23 -0.05 -2.42; O -1.35 2.82 0.92; O 2.39 -1.89 -1.43; O 1.39 -2.77 1.42; O -2.16 1.56 -2.13", "imaginary_wavenumber_cm⁻¹": 865}, "end": {"hydrogen_is": "a hydroxyl", "hydrogen": [{"nearest_O_Å": 0.999, "next_O_Å": 1.68, "between_those_O_Å": 2.65, "nearest_O's_metals": "Ga at 1.89 Å (4 O), Zn at 1.96 Å (3 O)", "Bader_charge_e": 0.6}]}, "end_over_the_start_eV": {"r²SCAN": 1.01, "HSE06": 0.96, "DD-PBE0": 0.95, "HISS": 0.84, "HSE06, relaxed": 0.97}, "barrier_eV": {"r²SCAN": 1.28, "HSE06": 1.3, "DD-PBE0": 1.31, "HISS": 1.36, "HSE06, relaxed": 1.3}, "barrier's_range_across_methods": {"eV": 0.08, "percent_of_their_mean": 6}, "zero-point_change_eV": -0.11, "rates": {"100 °C": {"prefactor_THz": 1600.0, "log10_of_the_rate_per_second": {"r²SCAN": -2.0, "HSE06": -2.4, "DD-PBE0": -2.5, "HISS": -3.1, "HSE06, relaxed": -2.4}, "range_in_decades": 1.1, "H's_rate_over_D's": 3.6}, "250 °C": {"prefactor_THz": 610.0, "log10_of_the_rate_per_second": {"r²SCAN": 2.5, "HSE06": 2.3, "DD-PBE0": 2.2, "HISS": 1.7, "HSE06, relaxed": 2.3}, "range_in_decades": 0.8, "H's_rate_over_D's": 2.4}, "400 °C": {"prefactor_THz": 380.0, "log10_of_the_rate_per_second": {"r²SCAN": 5.0, "HSE06": 4.8, "DD-PBE0": 4.8, "HISS": 4.4, "HSE06, relaxed": 4.8}, "range_in_decades": 0.6, "H's_rate_over_D's": 2.0}}}, {"hop": "the proton moves to another O", "saddles_on_the_way": 2, "H_moves_Å": [3.21], "film's_change": {"furthest_move": "O by 0.80 Å", "move_over_0.5_Å": "2 O and 1 Zn", "bonds_broken": "1 In–O, 1 Ga–O and 1 Zn–O", "bonds_made": "1 Zn–O"}, "saddle": {"its_unstable_mode_moves_most": "H", "hydrogen": [{"nearest_O_Å": 1.204, "next_O_Å": 1.27, "between_those_O_Å": 2.42, "nearest_O's_metals": "Zn at 2.20 Å (4 O), In at 2.24 Å (5 O), In at 2.27 Å (6 O), In at 2.35 Å (6 O)", "Bader_charge_e": 0.6}], "atoms_within_3.5_Å_of_the_moving_H_xyz": "H 0.00 0.00 0.00; O -1.15 0.31 0.19; O 1.02 -0.38 -0.65; In -0.85 -0.66 -1.84; O 1.24 1.57 1.61; In 2.56 0.36 0.57; In -1.74 -1.57 1.25; O -1.10 -2.40 -0.51; In -0.63 2.48 0.93; O -0.23 -1.32 2.62; Zn 0.52 0.59 3.18; In 2.01 -1.91 -1.90; Zn -3.24 0.93 0.48; O 1.48 -3.09 0.16; O -0.22 3.26 -1.12; Zn 1.40 -2.43 2.01; O -1.75 0.84 -2.87", "imaginary_wavenumber_cm⁻¹": 1065}, "end": {"hydrogen_is": "a hydroxyl", "hydrogen": [{"nearest_O_Å": 0.999, "next_O_Å": 1.74, "between_those_O_Å": 2.72, "nearest_O's_metals": "Zn at 2.08 Å (4 O), In at 2.22 Å (6 O), In at 2.23 Å (5 O)", "Bader_charge_e": 0.61}]}, "end_over_the_start_eV": {"r²SCAN": 0.96, "HSE06": 0.93, "DD-PBE0": 0.93, "HISS": 0.93}, "barrier_eV": {"r²SCAN": 1.29, "HSE06": 1.37, "DD-PBE0": 1.39, "HISS": 1.53, "HSE06, relaxed": 1.38}, "barrier's_range_across_methods": {"eV": 0.24, "percent_of_their_mean": 17}, "zero-point_change_eV": -0.18, "rates": {"100 °C": {"prefactor_THz": 38000.0, "log10_of_the_rate_per_second": {"r²SCAN": -0.9, "HSE06": -1.9, "DD-PBE0": -2.2, "HISS": -4.1, "HSE06, relaxed": -2.0}, "range_in_decades": 3.2, "H's_rate_over_D's": 4.6}, "250 °C": {"prefactor_THz": 9000.0, "log10_of_the_rate_per_second": {"r²SCAN": 3.5, "HSE06": 2.8, "DD-PBE0": 2.6, "HISS": 1.2, "HSE06, relaxed": 2.7}, "range_in_decades": 2.3, "H's_rate_over_D's": 2.8}, "400 °C": {"prefactor_THz": 4600.0, "log10_of_the_rate_per_second": {"r²SCAN": 6.0, "HSE06": 5.4, "DD-PBE0": 5.3, "HISS": 4.2, "HSE06, relaxed": 5.3}, "range_in_decades": 1.8, "H's_rate_over_D's": 2.2}}, "notes": ["At the end, relaxing in HSE06 led to another structure, with a move of 0.8 Å, so that has no value.", "Its prefactor is unusually large, as the modes are much softer at the saddle. The harmonic rate may be too high, or another of its saddles may limit it."]}], "notes": ["It also shifts to and from a neighbouring place, over less than 0.2 eV and with too low a barrier back to count as a hop."]}, {"charge": "−1", "start": {"hydrogen_is": "H on metal", "hydrogen": [{"nearest_O_Å": 2.423, "its_metals": "Ga at 1.90 Å (4 O), In at 2.01 Å (6 O)", "Bader_charge_e": -0.51}]}, "search": "22 relaxations at neighbouring places, 12 NEBs and 25 saddles", "ionising": "It can give electrons to the conduction band, as it becomes a hydroxyl. In r²SCAN the lowest such way found has its top 1.11 eV over the start. That is only an upper bound, and has no rate, since the band lies well over its true edge at this k-point.", "hops": [{"hop": "H moves among the metals", "saddles_on_the_way": 1, "H_moves_Å": [3.89], "film's_change": {"furthest_move": "O by 1.02 Å", "move_over_0.5_Å": "3 O", "bonds_broken": "1 In–O and 1 Ga–O", "bonds_made": "2 Ga–O and 2 Zn–O"}, "saddle": {"its_unstable_mode_moves_most": "H", "hydrogen": [{"nearest_O_Å": 2.454, "its_metals": "Zn at 1.71 Å (4 O), In at 2.29 Å (4 O)", "Bader_charge_e": -0.48}], "atoms_within_3.5_Å_of_the_moving_H_xyz": "H 0.00 0.00 0.00; Zn -0.25 0.18 1.69; In 1.07 1.86 -0.78; O 1.84 0.14 -1.61; O -2.17 0.19 1.12; O 1.73 -0.35 1.80; In 2.32 -1.24 -0.10; O -0.92 2.31 -1.10; In 0.14 -0.97 -2.56; Ga -2.62 -0.96 -0.31; O -1.94 -0.58 -1.96; O 0.85 -2.52 -1.23; O 0.17 1.99 2.24; In -2.40 2.15 0.31", "imaginary_wavenumber_cm⁻¹": 187}, "end": {"hydrogen_is": "H on metal", "hydrogen": [{"nearest_O_Å": 2.337, "its_metals": "In at 1.85 Å (4 O), In at 2.02 Å (5 O)", "Bader_charge_e": -0.45}]}, "end_over_the_start_eV": {"r²SCAN": 0.31, "HSE06": 0.3, "DD-PBE0": 0.3, "HISS": 0.34, "HSE06, relaxed": 0.31}, "barrier_eV": {"r²SCAN": 0.87, "HSE06": 1.01, "DD-PBE0": 1.03, "HISS": 1.18, "HSE06, relaxed": 1.0}, "barrier's_range_across_methods": {"eV": 0.31, "percent_of_their_mean": 30}, "zero-point_change_eV": -0.06, "rates": {"100 °C": {"prefactor_THz": 83.0, "log10_of_the_rate_per_second": {"r²SCAN": 2.2, "HSE06": 0.3, "DD-PBE0": 0.1, "HISS": -2.0, "HSE06, relaxed": 0.5}, "range_in_decades": 4.2, "H's_rate_over_D's": 1.2}, "250 °C": {"prefactor_THz": 67.0, "log10_of_the_rate_per_second": {"r²SCAN": 5.4, "HSE06": 4.1, "DD-PBE0": 4.0, "HISS": 2.5, "HSE06, relaxed": 4.2}, "range_in_decades": 3.0, "H's_rate_over_D's": 1.2}, "400 °C": {"prefactor_THz": 62.0, "log10_of_the_rate_per_second": {"r²SCAN": 7.3, "HSE06": 6.3, "DD-PBE0": 6.1, "HISS": 5.0, "HSE06, relaxed": 6.3}, "range_in_decades": 2.3, "H's_rate_over_D's": 1.2}}}]}], "note_on_the_runs": "A run of rough relaxations has up to four, with the time of all and the steps of the longest.", "run_times": ["rough r²SCAN relaxations of a search, in our DFT code, 16 runs (172 atoms): 131 to 551 s each on 8 vCPUs (AMD EPYC, Intel Xeon).", "rough r²SCAN bands, with their saddles and descents, in our DFT code, 87 runs (172 atoms): 89 to 3,057 s each on 8 vCPUs (AMD EPYC, Intel Xeon).", "r²SCAN saddle search and single point, in our DFT code, 5 runs (172 atoms): 268 to 367 s each on 8 vCPUs (AMD EPYC, Intel Xeon).", "single points in HSE06, DD-PBE0, HISS, with the search for lower states, in our DFT code, 8 runs (172 atoms): 38 to 63 s each on one H200.", "HSE06 saddle search and single point, in our DFT code, 3 runs (172 atoms): 31 to 55 s each on one H200.", "r²SCAN relaxation and single point, in our DFT code, 4 runs (172 atoms): 203 to 261 s each on 8 vCPUs (AMD EPYC).", "HSE06 relaxation and single point, in our DFT code, 4 runs (172 atoms): 21 to 29 s each on one H200.", "the whole cell's rough r²SCAN force constants, by finite differences, in our DFT code, 6 runs (172 atoms): 192 to 216 s each on one H200.", "HSE06 saddle search and single point, in our DFT code (172 atoms): 35 s on one H100.", "single points in r²SCAN, HSE06, DD-PBE0, HISS, with the search for lower states, in our DFT code, 2 runs (172 atoms): 42 to 45 s each on one H100."]}